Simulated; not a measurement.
{"formula": "Ti2NiSi2", "space_group": "C2/m", "property": "relaxed structure and formation energy", "method": {"name": "r²SCAN", "program": "dft", "known_error": "On alloys and other crystals with few anions or none in our tests, it missed measured formation enthalpies by 0.05 eV per atom and volumes by 1.5% on average. Its competing phases and elements may have used one too. Put on one zero, their energies agreed within 0.13 meV per atom in nine of ten, but about one magnetic run in fifty ended in another state."}, "notes": ["A learned potential took the relaxation's first steps, and DFT finished it. No distortion of lower symmetry was looked for, except any that an order of spins or orbitals brings, so the crystal may be unstable against one.", "The hull is built from a list of measured and predicted phases of these elements, in the same method. Most of those were relaxed by a learned potential and then loosely by DFT, which in a few left the potential's cell as it was.", "In our tests the cohesive energies of 22 transition metals missed by 0.4 eV per atom on average, and a compound carries its elements' errors in proportion.", "The states at the Fermi level are averaged over about 0.1 eV.", "A label such as Ti1 counts that element's sites, in the structure's order.", "The formation energy is relative to ω-Ti (lower in r²SCAN than its usual form), ferromagnetic fcc Ni and diamond Si.", "Our list of phases has no other structure of this formula, so none was compared."], "structure": {"cell": {"a": 9.421, "b": 3.725, "c": 8.92, "beta": 117.95}, "sites": [["Ti", "4i", 0.0064, 0, 0.1774], ["Ti", "4i", 0.1868, 0, 0.5995], ["Ni", "4i", 0.2834, 0, 0.1396], ["Si", "4i", 0.3586, 0, 0.9285], ["Si", "4i", 0.4759, 0, 0.6187]], "relaxed_in": "r²SCAN", "before_relaxation": {"source": "a calculated one from the Alexandria database", "space_group": "C2/m", "cell": {"a": 9.462, "b": 3.748, "c": 8.958, "beta": 117.77}, "sites": [["Ti", "4i", 0.0065, 0, 0.1776], ["Ti", "4i", 0.1863, 0, 0.6001], ["Ni", "4i", 0.2841, 0, 0.142], ["Si", "4i", 0.3589, 0, 0.9288], ["Si", "4i", 0.4736, 0, 0.6176]]}}, "values": {"formation_energy_eV_per_atom": -0.806, "energy_above_hull_meV_per_atom": 32, "cohesive_energy_eV_per_atom": 5.48, "band_gap_eV": 0.0, "states_at_fermi_level_per_eV_per_atom": 0.67, "unenhanced_sommerfeld_coefficient_mJ_per_K2_per_mol_of_atoms": 1.57, "density_g_per_cm3": 5.06, "volume_Å3_per_atom": 13.82, "magnetic_order": "none", "dimensions_of_bonding": 3, "is_polar": false, "nearest_neighbours_Å": {"Ni–Si": 2.21, "Ti–Si": 2.55}, "neighbours": {"Ti1": "6 Si (2 at 2.55, 2 at 2.67 and 2 at 2.73 Å), 4 Ni (2 at 2.71, 1 at 2.78 and 1 at 2.87 Å) and 5 Ti at 3.11 to 3.33 Å [1 more Si at 3.11 Å]", "Ti2": "6 Si at 2.60 to 2.79 Å, 2 Ni at 2.89 Å and 7 Ti at 3.11 to 3.33 Å", "Ni": "4 Si (2 at 2.21, 1 at 2.28 and 1 at 2.30 Å) and 6 Ti at 2.71 to 2.89 Å", "Si1": "3 Ni (2 at 2.21 and 1 at 2.30 Å), 1 Si at 2.35 Å and 5 Ti (1 at 2.60, 2 at 2.67 and 2 at 2.73 Å)", "Si2": "1 Ni at 2.28 Å, 1 Si at 2.37 Å and 7 Ti at 2.55 to 2.79 Å"}, "shortest_distances_of_other_pairs_Å": {"Ni–Ni": 2.93}, "lowest_mixture_of_other_formulas": [{"formula": "TiNiSi", "space_group": "Pnma", "share_of_atoms": 0.6, "formation_energy_eV_per_atom": -0.867, "structure_is_from": "the Materials Project"}, {"formula": "TiSi", "space_group": "Pnma", "share_of_atoms": 0.4, "formation_energy_eV_per_atom": -0.796, "structure_is_from": "the Materials Project"}], "energy_above_that_mixture_meV_per_atom": 32}, "notes_on_the_results": {"notes": ["The relaxed crystal is itself among the listed phases, one from Alexandria.", "No lower state came from starting with parallel or opposed spins."]}, "run_times": {"relaxation_and_ground_state": ["The learned potential PET-OMat, first guess at the structure, which DFT may not use (10 atoms): 7 s on 4 vCPUs (Intel Xeon).", "r²SCAN single point, 12 runs: from 15 s (10 atoms, 300 k-points, light settings) to 36 s (10 atoms, 288 k-points, spin-polarised, light settings) on 4 vCPUs, summing to 5.1 min.", "r²SCAN relaxation (10 atoms, 288 k-points, 7 steps): 17 s on 16 vCPUs (AMD EPYC).", "r²SCAN single point with band energies (10 atoms, 450 k-points, bands at 432 k-points): 33 s on 4 vCPUs (Intel Xeon 6975P-C).", "Together these used 28 vCPU-minutes."]}}